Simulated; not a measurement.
{"formula": "Mg3Rh2Ag", "space_group": "P4/mmm", "property": "relaxed structure and formation energy", "method": {"name": "r²SCAN", "program": "dft", "known_error": "On alloys and other crystals with few anions or none in our tests, it missed measured formation enthalpies by 0.05 eV per atom and volumes by 1.5% on average. Its competing phases and elements may have used any of our builds. Put on one zero, their energies agreed within 0.13 meV per atom in nine of ten, but about one magnetic run in fifty ended in another state."}, "notes": ["A learned potential took the relaxation's first steps, and DFT finished it. No distortion of lower symmetry was looked for, except any that an order of spins or orbitals brings, so the crystal may be unstable against one.", "The hull is built from a list of measured and predicted phases of these elements, in the same method. Most of those were relaxed by a learned potential and then loosely by DFT, which in a few left the potential's cell as it was.", "In our tests the cohesive energies of 22 transition metals missed by 0.4 eV per atom on average, and a compound carries its elements' errors in proportion.", "The states at the Fermi level are averaged over about 0.1 eV.", "A label such as Mg1 counts that element's sites, in the structure's order.", "The formation energy is relative to hcp Mg, fcc Rh and fcc Ag."], "values": {"formation_energy_eV_per_atom": -0.422, "energy_above_hull_meV_per_atom": 15, "cohesive_energy_eV_per_atom": 3.57, "band_gap_eV": 0.0, "states_at_fermi_level_per_eV_per_atom": 0.3, "unenhanced_sommerfeld_coefficient_mJ_per_K2_per_mol_of_atoms": 0.72, "density_g_per_cm3": 6.81, "volume_Å3_per_atom": 15.71, "magnetic_order": "none", "dimensions_of_bonding": 3, "is_polar": false, "nearest_neighbours_Å": {"Mg–Rh": 2.64, "Mg–Ag": 2.85}, "neighbours": {"Mg1": "8 Rh at 2.72 Å and 6 Mg (2 at 2.92 and 4 at 3.18 Å)", "Mg2": "4 Rh at 2.64 Å, 4 Ag at 2.85 Å and 5 Mg (1 at 2.92 and 4 at 3.18 Å)", "Rh": "8 Mg (4 at 2.64 and 4 at 2.72 Å), 1 Rh at 3.06 Å and 1 Ag at 3.14 Å", "Ag": "8 Mg at 2.85 Å, 2 Rh at 3.14 Å and 4 Ag at 3.18 Å"}, "lowest_mixture_of_other_formulas": [{"formula": "Mg4Rh3Ag", "space_group": "I4/mmm", "share_of_atoms": 0.667, "formation_energy_eV_per_atom": -0.449, "structure_is_by_analogy": true}, {"formula": "Mg2RhAg", "space_group": "P4/mmm", "share_of_atoms": 0.333, "formation_energy_eV_per_atom": -0.382, "structure_is_from": "OQMD"}], "energy_above_that_mixture_meV_per_atom": 5}, "structure": {"cell": {"a": 3.179, "c": 9.331}, "sites": [["Mg", "1a", 0, 0, 0], ["Mg", "2g", 0, 0, 0.3124], ["Rh", "2h", 0.5, 0.5, 0.1639], ["Ag", "1d", 0.5, 0.5, 0.5]], "relaxed_in": "r²SCAN", "before_relaxation": {"source": "a calculated one from the Open Quantum Materials Database", "space_group": "P4/mmm", "cell": {"a": 3.2, "c": 9.438}, "sites": [["Mg", "1a", 0, 0, 0], ["Mg", "2g", 0, 0, 0.3115], ["Rh", "2h", 0.5, 0.5, 0.1632], ["Ag", "1d", 0.5, 0.5, 0.5]]}}, "notes_on_the_results": {"notes": ["The crystal lies 15 meV per atom above another structure of this formula, one from Alexandria in space group Cmmm. That structure has a formation energy of −0.437 eV per atom and 15.6 Å³ per atom, and is listed with 6 atoms in its primitive cell. On its own mesh of k-points, that structure's gap is zero in r²SCAN.", "No lower state came from starting with parallel spins."]}, "run_times": {"relaxation_and_ground_state": ["The learned potential PET-MAD, first guess at the structure, which DFT may not use (6 atoms): 13 s on 4 vCPUs (AMD EPYC).", "r²SCAN single point, 5 runs (6 atoms): from 5 s (324 k-points, light settings) to 9 s (324 k-points, spin-polarised, light settings) on 4 vCPUs (AMD EPYC), summing to 39 s.", "r²SCAN relaxation (6 atoms, 392 k-points, 5 steps): 14 s on 4 vCPUs (AMD EPYC).", "r²SCAN single point with band energies (6 atoms, 432 k-points, bands at 234 k-points): 17 s on 4 vCPUs (AMD EPYC).", "Together these used 5.5 vCPU-minutes."]}}